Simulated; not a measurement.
{"formula": "Cs2WS4", "space_group": "Pnma", "property": "large polarons", "method": {"name": "r²SCAN+rVV10, by Fröhlich's model and Feynman's solution of it, from the band masses, the Born charges and the vibrations at Γ, with the response to a field in r²SCAN", "program": "dft", "known_error": "In our tests on six simple semiconductors and halides, the electrons' coupling lay within 20% of the value that follows from measurements in five (listed by Devreese, arXiv:cond-mat/0004497) and was half of it in CuCl (whose measured phonon we took from memory), and holes, edges of d or f bands and compounds of Pb, Bi or Po weren't tested."}, "notes": ["Spin–orbit coupling is left out. Where an edge is made of the levels of W, other than s levels, it can change that carrier's mass severalfold, and the other values change with the mass.", "Masses are in electron masses, at the polar phonons' energy from each band edge, and α is the Fröhlich coupling. The model leaves out short-range forces, which can trap a carrier whatever its α.", "Here k is in the reciprocal vectors of the cell that is given.", "The remaining notes are on the crystal's structure and ground state.", "The gap in r²SCAN+rVV10 is typically 20 to 30% too narrow, by our tests."], "caution": "Some of these results are doubtful; see the notes after them.", "values": {"electron_frohlich_coupling": 3.81, "electron_polaron_binding_meV": 63, "electron_polaron_mass_m_e": 3.3, "hole_frohlich_coupling": 4.84, "hole_polaron_binding_meV": 81, "hole_polaron_mass_m_e": null, "mean_longitudinal_polar_phonon_meV": 16}, "structure": {"cell": {"a": 10.023, "b": 7.22, "c": 12.746}, "sites": [["Cs", "4c", 0.0371, 0.25, 0.1687], ["Cs", "4c", 0.3409, 0.25, 0.8964], ["W", "4c", 0.2512, 0.25, 0.5784], ["S", "4c", 0.2085, 0.25, 0.4098], ["S", "4c", 0.4677, 0.25, 0.6066], ["S", "8d", 0.1618, 0.0034, 0.6492]], "relaxed_in": "r²SCAN+rVV10", "starting_structure": "a measured one from the Crystallography Open Database"}, "ground_state": {"method": "r²SCAN+rVV10", "program": "dft", "energy_above_hull_meV_per_atom": 0, "magnetic_order": "none"}, "notes_on_the_results": {"notes": ["ε∞ is 3.79 and ε₀ is 6.26, and 1/ε∞ − 1/ε₀, as a mean over directions, is 0.104. The longitudinal polar modes that screen most lie between 8 and 60 meV. One mean stands for them only roughly.", "Electrons, at Γ: the conductivity mass is 1.3, and α uses ⟨√m⟩² = 1.3. Summed over the polar modes, α is 3.81, and with a mean phonon of 16 meV the length √(ħ/2mω) is 13.5 Å. The polaron is bound by 62.7 meV, and its mass is 3.3. Another valley at the zone-boundary point k = (0, 0.5, 0.5), 0.11 eV further from the gap, is left out.", "Holes, at Γ: the conductivity mass is 2.0, and α uses ⟨√m⟩² = 2.2, over 2 bands. Summed over the polar modes, α is 4.84, and with a mean phonon of 16 meV the length √(ħ/2mω) is 10.6 Å. The polaron is bound by 81.2 meV, and its mass is 13. With the band's anisotropy, the coupling is taken to add to the polaron's mass as α = 5.92 would in a round band. The bands' mixing, which is left out, would make the polaron heavier. By direction and band, the masses run from about 0.85 to 7.9 or more, so one mass stands for them only roughly. The polaron's mass counts as no value, since at so strong a coupling it rises steeply with any error in α, and the carrier may trap itself."]}, "run_times": {"this_property": ["r²SCAN+rVV10 finite-difference Γ-point phonons with their ground state (28 atoms, 24 k-points): 3.4 min on 16 vCPUs (AMD EPYC).", "r²SCAN DFPT permittivity and Born charges with their ground state (28 atoms, 24 k-points, further k-points of its own for the field's response): 51 s on 16 vCPUs (AMD EPYC).", "r²SCAN+rVV10 single point with band energies, 4 runs (28 atoms, 12 k-points): from 10 s (bands at 4 k-points) to 67 s (bands at 56 k-points) on 16 vCPUs, summing to 99 s.", "Together these used 95 vCPU-minutes."]}}